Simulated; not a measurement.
{"material": "amorphous B₂O₃ on InAlAs₂", "family": "amorphous insulators on silicon, germanium and other cubic channels", "design": {"channel": "InAlAs2", "host": "B", "guest": null, "share": 0.2, "nitrogen": 0}, "what": "one periodic stack of amorphous B₂O₃ and InAlAs₂(001), with two interfaces", "formula": "Al24In24As40B72O120", "method": "A stack is periodic, with two abrupt interfaces on InAlAs₂(001), and has no native oxide, interlayer, hydrogen or fixed charge. Both of the channel's faces end in Al and In. The insulator has just enough extra anions to take the electrons of the faces' cut bonds. The channel is an unstrained, ordered cell of eight atoms, and not a random alloy. The insulator was melted and quenched between the faces by the learned potential PET-MAD, with every mass set to 25 u, under restraints that keep the channel whole, its back bonds free of anions, the anions apart and the film unpolarised. Then r²SCAN relaxed it for up to about eight steps at one k-point, with the channel's inner planes held, and lined up the two sides by the potentials at their atoms. The insulator's edges are medians over 6 cells of the glass alone, which PET-MAD quenched and r²SCAN relaxed. They are from PBE0 with 1/ε∞ of exact exchange, in one snapshot of PET-MAD's zero-point and 300 K vibrations. The channel's edges are HSE06's at r²SCAN's lattice, with the valence edge raised as spin–orbit coupling raises r²SCAN's. The code is our DFT code, but for the channel's lattice and spin–orbit shift and the glass's ε∞, which are VASP's.", "check_against_measurements": {"summary": "This method failed its check, against internal photoemission from one group on 12 channels and photoemission from seven groups on silicon. Between channels, a change in the insulator's conduction edge over the channel's valence edge was 0.68 eV off (root mean square), where 0.5 was allowed and predicting no change gives 0.70. A change of insulator was 0.69 eV off for electrons, against 0.64, and 0.87 for holes, against 0.92. Without silica, both were about twice as far off as predicting no change. Against internal photoemission, the conduction edges of insulators other than silica lay 0.5 eV too low on silicon, on average, and 0.5 eV too high on germanium. Barriers for holes were 0.7 eV too high on average, and Al₂O₃'s and HfO₂'s on silicon 0.9 to 2.3 eV too high. Nine of the alloy channels weren't compared, SiGe among them. The channel's gap, which the barrier for electrons subtracts, is unchecked, as are the density, the permittivity and the bonds.", "properties": {}}, "caveats": ["The potential feels no long-range field, and it sets where the ions near the interface end up, and so the interface's dipole. Melting eight pairs again in r²SCAN moved their mean barriers by up to 0.7 eV, and the standard errors leave that out.", "A stack has a gap if r²SCAN gives it over 0.3 eV at its one k-point. The others are averaged in, and the mean is unsound if they are the majority.", "By our own rule, a cell is partly crystallised if its cations' strongest Bragg peak is over half a perfect crystal's. Glassy ones have 0.15 to 0.4 of it, and some lie between.", "The hybrid's gaps of these glasses can miss those of real films by about 2 eV either way. Silica's is 9.9 eV against a measured 8.9 (Afanas'ev and Stesmans, 2000)."], "this_stack": {"electron_barrier_ev": 3.894, "hole_barrier_ev": 5.128, "r2scan_gap_at_one_k_point_ev": 1.748}, "mean_of_all_stacks": {"electron_barrier_ev": 4.237, "hole_barrier_ev": 4.786, "percent_with_a_gap": 100.0}, "partly_crystallised": false, "strongest_bragg_peak_of_the_cations": 0.122, "mean_atom_of_the_channel_faces": {"bonds_to_insulator_anions": 2.25, "bonds_to_insulator_cations": 0.062, "bonds_along_the_face": 0.0, "share_with_under_four_bonds": 0.062}, "largest_force_left_ev_angstrom": 0.238, "quench_ps": 13.8, "structure_from_learned_potential": {"lattice_angstrom": [[11.771, 0.0, 0.0], [0.0, 11.771, 0.0], [0.0, 0.0, 35.574]], "sites_fractional": [["Al", 0.9618, 0.0694, 0.4339], ["In", 0.2257, 0.2125, 0.4072], ["Al", 0.9679, 0.5186, 0.4222], ["In", 0.2205, 0.734, 0.4016], ["Al", 0.5187, 0.006, 0.4121], ["In", 0.7645, 0.263, 0.415], ["Al", 0.5191, 0.5247, 0.4111], ["In", 0.7589, 0.7357, 0.4099], ["As", 0.1063, 0.3749, 0.376], ["As", 0.3858, 0.1122, 0.3699], ["As", 0.0912, 0.8836, 0.3732], ["As", 0.3843, 0.6248, 0.3689], ["As", 0.6103, 0.3748, 0.3735], ["As", 0.8865, 0.1313, 0.3719], ["As", 0.6226, 0.8727, 0.372], ["As", 0.89, 0.6184, 0.3664], ["Al", 0.0028, 0.2522, 0.3311], ["In", 0.2398, 0.9874, 0.3305], ["Al", 0.0032, 0.7525, 0.3293], ["In", 0.2448, 0.4904, 0.3313], ["Al", 0.4969, 0.2491, 0.3311], ["In", 0.7531, 0.0017, 0.3312], ["Al", 0.5017, 0.7529, 0.3303], ["In", 0.7439, 0.4948, 0.3297], ["As", 0.1142, 0.125, 0.2895], ["As", 0.3858, 0.375, 0.2895], ["As", 0.1142, 0.625, 0.2895], ["As", 0.3858, 0.875, 0.2895], ["As", 0.6142, 0.125, 0.2895], ["As", 0.8858, 0.375, 0.2895], ["As", 0.6142, 0.625, 0.2895], ["As", 0.8858, 0.875, 0.2895], ["Al", 0.0, 0.0, 0.2482], ["In", 0.25, 0.25, 0.2482], ["Al", 0.0, 0.5, 0.2482], ["In", 0.25, 0.75, 0.2482], ["Al", 0.5, 0.0, 0.2482], ["In", 0.75, 0.25, 0.2482], ["Al", 0.5, 0.5, 0.2482], ["In", 0.75, 0.75, 0.2482], ["As", 0.1142, 0.375, 0.2068], ["As", 0.3858, 0.125, 0.2068], ["As", 0.1142, 0.875, 0.2068], ["As", 0.3858, 0.625, 0.2068], ["As", 0.6142, 0.375, 0.2068], ["As", 0.8858, 0.125, 0.2068], ["As", 0.6142, 0.875, 0.2068], ["As", 0.8858, 0.625, 0.2068], ["Al", 0.0, 0.25, 0.1654], ["In", 0.25, 0.0, 0.1654], ["Al", 0.0, 0.75, 0.1654], ["In", 0.25, 0.5, 0.1654], ["Al", 0.5, 0.25, 0.1654], ["In", 0.75, 0.0, 0.1654], ["Al", 0.5, 0.75, 0.1654], ["In", 0.75, 0.5, 0.1654], ["As", 0.1142, 0.125, 0.1241], ["As", 0.3858, 0.375, 0.1241], ["As", 0.1142, 0.625, 0.1241], ["As", 0.3858, 0.875, 0.1241], ["As", 0.6142, 0.125, 0.1241], ["As", 0.8858, 0.375, 0.1241], ["As", 0.6142, 0.625, 0.1241], ["As", 0.8858, 0.875, 0.1241], ["Al", 0.0029, 0.0051, 0.0815], ["In", 0.2507, 0.2479, 0.0807], ["Al", 0.0011, 0.4975, 0.084], ["In", 0.2519, 0.7502, 0.0843], ["Al", 0.5093, 0.9958, 0.0832], ["In", 0.7458, 0.2499, 0.0793], ["Al", 0.4986, 0.4961, 0.0828], ["In", 0.7511, 0.7498, 0.083], ["As", 0.1063, 0.3751, 0.0404], ["As", 0.3954, 0.1143, 0.0422], ["As", 0.1316, 0.8819, 0.0401], ["As", 0.3908, 0.6293, 0.0442], ["As", 0.5976, 0.3707, 0.039], ["As", 0.8923, 0.1272, 0.0388], ["As", 0.6243, 0.8754, 0.0391], ["As", 0.8861, 0.6202, 0.0449], ["Al", 0.9556, 0.2903, 0.9954], ["In", 0.3122, 0.9513, 0.9985], ["Al", 0.0109, 0.7437, 0.0094], ["In", 0.2375, 0.5194, 0.0068], ["Al", 0.5059, 0.227, 0.995], ["In", 0.7772, 0.9831, 0.9975], ["Al", 0.5324, 0.7213, 0.0015], ["In", 0.7382, 0.5037, 0.0026], ["O", 0.8832, 0.1717, 0.7863], ["B", 0.5565, 0.9521, 0.8247], ["O", 0.2512, 0.642, 0.5635], ["O", 0.093, 0.5924, 0.4969], ["O", 0.3082, 0.036, 0.7669], ["O", 0.9051, 0.6469, 0.5146], ["B", 0.1526, 0.0281, 0.5592], ["B", 0.7798, 0.2154, 0.8843], ["O", 0.4578, 0.5734, 0.4541], ["O", 0.4334, 0.2827, 0.7533], ["B", 0.4408, 0.9882, 0.53], ["O", 0.1009, 0.5926, 0.4302], ["O", 0.4633, 0.2103, 0.4631], ["B", 0.5532, 0.7325, 0.7305], ["O", 0.1713, 0.3606, 0.7233], ["O", 0.1376, 0.8539, 0.8842], ["O", 0.6231, 0.6525, 0.5542], ["O", 0.3053, 0.1824, 0.8735], ["B", 0.9687, 0.2474, 0.7918], ["B", 0.9887, 0.4751, 0.9074], ["O", 0.6223, 0.1597, 0.7042], ["B", 0.3632, 0.6467, 0.8918], ["O", 0.814, 0.7775, 0.47], ["B", 0.3808, 0.7344, 0.6895], ["O", 0.3118, 0.5003, 0.7302], ["O", 0.2121, 0.1334, 0.9551], ["O", 0.6313, 0.7257, 0.7026], ["O", 0.3064, 0.9425, 0.7081], ["O", 0.1039, 0.6478, 0.9828], ["B", 0.7226, 0.7876, 0.6913], ["O", 0.2689, 0.7053, 0.8794], ["O", 0.5046, 0.9075, 0.5122], ["O", 0.4007, 0.3556, 0.8709], ["B", 0.4307, 0.7816, 0.623], ["B", 0.1346, 0.8066, 0.7683], ["B", 0.9551, 0.2997, 0.4624], ["O", 0.8783, 0.5125, 0.9102], ["B", 0.9603, 0.5369, 0.7308], ["O", 0.0325, 0.7792, 0.7847], ["O", 0.4174, 0.7347, 0.8058], ["B", 0.2354, 0.8507, 0.7118], ["B", 0.8639, 0.6718, 0.48], ["O", 0.8953, 0.5923, 0.7047], ["B", 0.9241, 0.7943, 0.9427], ["O", 0.3539, 0.4454, 0.9695], ["B", 0.3833, 0.3154, 0.7865], ["B", 0.7315, 0.0243, 0.8558], ["O", 0.8526, 0.3841, 0.9854], ["B", 0.9925, 0.5682, 0.5148], ["O", 0.4529, 0.0705, 0.7212], ["O", 0.8533, 0.6851, 0.7915], ["B", 0.314, 0.3474, 0.9574], ["B", 0.1805, 0.6182, 0.5926], ["O", 0.8668, 0.5876, 0.8493], ["O", 0.4252, 0.8054, 0.9764], ["O", 0.1122, 0.0756, 0.439], ["O", 0.6086, 0.1112, 0.4297], ["B", 0.8044, 0.6193, 0.8181], ["O", 0.3859, 0.24, 0.8154], ["B", 0.6449, 0.5231, 0.8448], ["B", 0.7305, 0.1979, 0.6974], ["O", 0.774, 0.7224, 0.5921], ["O", 0.7073, 0.223, 0.9143], ["O", 0.7474, 0.7841, 0.6541], ["B", 0.3564, 0.0202, 0.8014], ["B", 0.1623, 0.4584, 0.641], ["O", 0.0949, 0.2076, 0.6033], ["O", 0.1849, 0.1377, 0.55], ["O", 0.2818, 0.7943, 0.5185], ["O", 0.1149, 0.3283, 0.5504], ["B", 0.814, 0.5389, 0.8799], ["B", 0.5374, 0.6572, 0.4543], ["O", 0.4675, 0.9912, 0.8033], ["O", 0.8049, 0.0147, 0.7558], ["O", 0.7366, 0.5233, 0.5868], ["B", 0.1327, 0.226, 0.5678], ["O", 0.975, 0.9697, 0.8788], ["O", 0.2164, 0.9559, 0.5797], ["O", 0.982, 0.4666, 0.5319], ["O", 0.6243, 0.9701, 0.7286], ["B", 0.2283, 0.7988, 0.8979], ["O", 0.5439, 0.4678, 0.84], ["O", 0.8601, 0.8457, 0.9165], ["O", 0.6539, 0.2829, 0.4599], ["O", 0.9421, 0.234, 0.6446], ["O", 0.8728, 0.6001, 0.4508], ["B", 0.9637, 0.6885, 0.7789], ["B", 0.0104, 0.6901, 0.6258], ["O", 0.6995, 0.5176, 0.8789], ["O", 0.5129, 0.7552, 0.5976], ["O", 0.1373, 0.8496, 0.7328], ["B", 0.3286, 0.1369, 0.9536], ["O", 0.0476, 0.9958, 0.5463], ["O", 0.104, 0.7001, 0.6037], ["O", 0.4315, 0.6858, 0.5406], ["O", 0.7998, 0.528, 0.6507], ["B", 0.4961, 0.8656, 0.4765], ["O", 0.8149, 0.1929, 0.7238], ["O", 0.2036, 0.3307, 0.9472], ["B", 0.8179, 0.7612, 0.6252], ["B", 0.8691, 0.883, 0.478], ["O", 0.7835, 0.8574, 0.7152], ["O", 0.0055, 0.594, 0.7606], ["O", 0.3468, 0.8602, 0.6168], ["O", 0.068, 0.5205, 0.9319], ["O", 0.0231, 0.3981, 0.8812], ["B", 0.2004, 0.0406, 0.4624], ["O", 0.9166, 0.3825, 0.4381], ["B", 0.0422, 0.2741, 0.6296], ["O", 0.6243, 0.6275, 0.4278], ["O", 0.3954, 0.5522, 0.8745], ["O", 0.8476, 0.3064, 0.8757], ["O", 0.1534, 0.0564, 0.88], ["B", 0.9514, 0.3287, 0.8604], ["O", 0.4089, 0.0866, 0.5127], ["B", 0.3573, 0.0152, 0.7327], ["B", 0.895, 0.5682, 0.6671], ["O", 0.898, 0.9082, 0.5139], ["O", 0.1837, 0.5121, 0.6077], ["O", 0.3849, 0.2464, 0.9598], ["O", 0.6198, 0.1726, 0.9723], ["O", 0.266, 0.7552, 0.6927], ["B", 0.3113, 0.7126, 0.792], ["O", 0.6238, 0.0306, 0.8416], ["B", 0.2499, 0.0857, 0.8611], ["O", 0.3812, 0.2989, 0.6845], ["O", 0.5786, 0.8387, 0.8249], ["O", 0.818, 0.3613, 0.6139], ["B", 0.3175, 0.7089, 0.5412], ["B", 0.3775, 0.7745, 0.943], ["O", 0.9906, 0.5917, 0.6457], ["O", 0.4359, 0.7256, 0.6564], ["B", 0.521, 0.6994, 0.564], ["B", 0.8758, 0.9132, 0.886], ["B", 0.1262, 0.6417, 0.4643], ["B", 0.8335, 0.1267, 0.755], ["B", 0.7107, 0.6346, 0.5789], ["O", 0.9901, 0.2959, 0.8261], ["O", 0.5852, 0.7484, 0.7669], ["O", 0.9905, 0.7049, 0.9313], ["O", 0.0787, 0.8282, 0.5089], ["O", 0.7883, 0.1228, 0.8621], ["B", 0.0653, 0.3523, 0.7381], ["O", 0.7836, 0.9239, 0.863], ["O", 0.4161, 0.9733, 0.5669], ["B", 0.5678, 0.0672, 0.7186], ["B", 0.3649, 0.2605, 0.853], ["O", 0.6941, 0.5795, 0.8151], ["B", 0.1452, 0.2306, 0.9533], ["O", 0.0881, 0.3698, 0.6435], ["O", 0.0341, 0.2288, 0.9597], ["B", 0.8378, 0.2823, 0.642], ["O", 0.9119, 0.193, 0.457], ["O", 0.3905, 0.0437, 0.9547], ["O", 0.7611, 0.0533, 0.9457], ["B", 0.7387, 0.9478, 0.7333], ["B", 0.6955, 0.1483, 0.9441], ["O", 0.2765, 0.6049, 0.7852], ["O", 0.5409, 0.7594, 0.471], ["B", 0.0894, 0.9595, 0.8812], ["O", 0.7486, 0.2494, 0.6638], ["B", 0.1918, 0.8296, 0.4948], ["B", 0.3274, 0.9324, 0.5874], ["B", 0.4486, 0.4579, 0.8617], ["O", 0.1896, 0.7397, 0.4618], ["B", 0.0534, 0.6228, 0.9485], ["B", 0.2346, 0.4465, 0.7071], ["O", 0.036, 0.3183, 0.4893], ["B", 0.3093, 0.5075, 0.7684], ["O", 0.9187, 0.8263, 0.9798], ["O", 0.4391, 0.7243, 0.7229], ["O", 0.2214, 0.4913, 0.6722], ["O", 0.8903, 0.9481, 0.4478], ["B", 0.7851, 0.4714, 0.6167], ["B", 0.5241, 0.772, 0.7984], ["B", 0.0115, 0.909, 0.5244], ["O", 0.0452, 0.2693, 0.7636], ["O", 0.2865, 0.0209, 0.8323], ["O", 0.4217, 0.6872, 0.9227], ["O", 0.6347, 0.6342, 0.9848], ["O", 0.282, 0.1305, 0.4625], ["O", 0.4546, 0.9284, 0.4473], ["B", 0.0456, 0.3705, 0.5238], ["O", 0.2201, 0.9422, 0.4788], ["O", 0.9335, 0.777, 0.6275], ["B", 0.4085, 0.2889, 0.7174], ["O", 0.3343, 0.4183, 0.792], ["B", 0.3893, 0.1385, 0.4799], ["B", 0.5779, 0.2017, 0.4527], ["O", 0.2794, 0.8299, 0.9319], ["O", 0.9801, 0.4241, 0.7262], ["O", 0.2359, 0.7996, 0.7879]]}, "structure_after_r2scan": {"lattice_angstrom": [[11.771, 0.0, 0.0], [0.0, 11.771, 0.0], [0.0, 0.0, 35.574]], "sites_fractional": [["Al", 0.9597, 0.0786, 0.4374], ["In", 0.2253, 0.2095, 0.4079], ["Al", 0.956, 0.5274, 0.425], ["In", 0.2196, 0.7321, 0.4044], ["Al", 0.5154, 0.0027, 0.4117], ["In", 0.7604, 0.2641, 0.4154], ["Al", 0.5166, 0.5239, 0.4096], ["In", 0.7516, 0.7412, 0.4088], ["As", 0.106, 0.3738, 0.3778], ["As", 0.3846, 0.1124, 0.3703], ["As", 0.091, 0.8805, 0.3747], ["As", 0.3809, 0.6264, 0.3692], ["As", 0.6084, 0.3728, 0.3734], ["As", 0.8886, 0.1345, 0.3738], ["As", 0.6193, 0.8745, 0.3705], ["As", 0.8871, 0.6219, 0.3676], ["Al", 0.0036, 0.2528, 0.3317], ["In", 0.2384, 0.9857, 0.3311], ["Al", 0.0035, 0.7519, 0.3296], ["In", 0.2429, 0.4888, 0.3317], ["Al", 0.496, 0.2481, 0.3308], ["In", 0.7562, 0.0047, 0.3318], ["Al", 0.4996, 0.7516, 0.3297], ["In", 0.7441, 0.4951, 0.3303], ["As", 0.1142, 0.125, 0.2895], ["As", 0.3858, 0.375, 0.2895], ["As", 0.1142, 0.625, 0.2895], ["As", 0.3858, 0.875, 0.2895], ["As", 0.6142, 0.125, 0.2895], ["As", 0.8858, 0.375, 0.2895], ["As", 0.6142, 0.625, 0.2895], ["As", 0.8858, 0.875, 0.2895], ["Al", 0.0, 0.0, 0.2482], ["In", 0.25, 0.25, 0.2482], ["Al", 0.0, 0.5, 0.2482], ["In", 0.25, 0.75, 0.2482], ["Al", 0.5, 0.0, 0.2482], ["In", 0.75, 0.25, 0.2482], ["Al", 0.5, 0.5, 0.2482], ["In", 0.75, 0.75, 0.2482], ["As", 0.1142, 0.375, 0.2068], ["As", 0.3858, 0.125, 0.2068], ["As", 0.1142, 0.875, 0.2068], ["As", 0.3858, 0.625, 0.2068], ["As", 0.6142, 0.375, 0.2068], ["As", 0.8858, 0.125, 0.2068], ["As", 0.6142, 0.875, 0.2068], ["As", 0.8858, 0.625, 0.2068], ["Al", 0.0, 0.25, 0.1654], ["In", 0.25, 0.0, 0.1654], ["Al", 0.0, 0.75, 0.1654], ["In", 0.25, 0.5, 0.1654], ["Al", 0.5, 0.25, 0.1654], ["In", 0.75, 0.0, 0.1654], ["Al", 0.5, 0.75, 0.1654], ["In", 0.75, 0.5, 0.1654], ["As", 0.1142, 0.125, 0.1241], ["As", 0.3858, 0.375, 0.1241], ["As", 0.1142, 0.625, 0.1241], ["As", 0.3858, 0.875, 0.1241], ["As", 0.6142, 0.125, 0.1241], ["As", 0.8858, 0.375, 0.1241], ["As", 0.6142, 0.625, 0.1241], ["As", 0.8858, 0.875, 0.1241], ["Al", 0.002, 0.0049, 0.0819], ["In", 0.248, 0.2505, 0.0816], ["Al", 0.9987, 0.5002, 0.0837], ["In", 0.25, 0.7525, 0.0844], ["Al", 0.5069, 0.9968, 0.0831], ["In", 0.7455, 0.2511, 0.0801], ["Al", 0.4981, 0.4975, 0.0828], ["In", 0.75, 0.7508, 0.0827], ["As", 0.1053, 0.3764, 0.0408], ["As", 0.3913, 0.1186, 0.0431], ["As", 0.131, 0.8864, 0.0405], ["As", 0.3901, 0.6319, 0.0443], ["As", 0.6015, 0.3747, 0.0392], ["As", 0.8916, 0.1295, 0.0397], ["As", 0.6205, 0.8756, 0.0386], ["As", 0.8839, 0.622, 0.0435], ["Al", 0.9588, 0.2879, 0.9964], ["In", 0.308, 0.9583, 0.998], ["Al", 0.0091, 0.7505, 0.0099], ["In", 0.2349, 0.5229, 0.0076], ["Al", 0.5078, 0.2301, 0.9982], ["In", 0.7689, 0.9923, 0.9987], ["Al", 0.531, 0.7204, 0.0007], ["In", 0.741, 0.5041, 0.9996], ["O", 0.8514, 0.1882, 0.7907], ["B", 0.5295, 0.9625, 0.8253], ["O", 0.2281, 0.6228, 0.5687], ["O", 0.0736, 0.6039, 0.5002], ["O", 0.2739, 0.0702, 0.7758], ["O", 0.8888, 0.6704, 0.5168], ["B", 0.1197, 0.0263, 0.563], ["B", 0.7508, 0.2315, 0.8858], ["O", 0.4582, 0.5671, 0.4536], ["O", 0.4219, 0.3293, 0.7566], ["B", 0.4297, 0.9729, 0.5315], ["O", 0.0919, 0.5943, 0.4338], ["O", 0.4697, 0.1936, 0.47], ["B", 0.5164, 0.7706, 0.7257], ["O", 0.1489, 0.3764, 0.7291], ["O", 0.1091, 0.9144, 0.9035], ["O", 0.5732, 0.6541, 0.5553], ["O", 0.264, 0.2284, 0.8732], ["B", 0.9385, 0.2634, 0.7939], ["B", 0.9617, 0.4784, 0.9122], ["O", 0.5787, 0.1941, 0.7118], ["B", 0.3075, 0.6815, 0.89], ["O", 0.8018, 0.7908, 0.4689], ["B", 0.327, 0.7631, 0.692], ["O", 0.2767, 0.5292, 0.731], ["O", 0.221, 0.1352, 0.9529], ["O", 0.5891, 0.7724, 0.6954], ["O", 0.2555, 0.9856, 0.7153], ["O", 0.0996, 0.6537, 0.9825], ["B", 0.6933, 0.8223, 0.6913], ["O", 0.2201, 0.757, 0.8836], ["O", 0.4977, 0.901, 0.5116], ["O", 0.369, 0.3966, 0.8728], ["B", 0.368, 0.7595, 0.624], ["B", 0.1081, 0.8357, 0.7784], ["B", 0.9438, 0.3144, 0.4661], ["O", 0.8522, 0.5189, 0.9163], ["B", 0.9336, 0.5621, 0.7368], ["O", 0.0127, 0.7987, 0.7968], ["O", 0.398, 0.7521, 0.8042], ["B", 0.1904, 0.8899, 0.7195], ["B", 0.8521, 0.6877, 0.481], ["O", 0.859, 0.606, 0.7113], ["B", 0.9212, 0.8005, 0.9423], ["O", 0.3559, 0.4501, 0.9712], ["B", 0.3642, 0.3582, 0.7889], ["B", 0.6965, 0.0379, 0.8602], ["O", 0.855, 0.3798, 0.9847], ["B", 0.9739, 0.59, 0.5194], ["O", 0.4067, 0.1093, 0.727], ["O", 0.8305, 0.7102, 0.801], ["B", 0.3169, 0.3515, 0.9595], ["B", 0.1439, 0.6029, 0.594], ["O", 0.8411, 0.598, 0.8558], ["O", 0.423, 0.8037, 0.9758], ["O", 0.1099, 0.0696, 0.4427], ["O", 0.6065, 0.1054, 0.4299], ["B", 0.778, 0.6459, 0.8272], ["O", 0.3609, 0.2819, 0.8174], ["B", 0.6112, 0.5695, 0.8557], ["B", 0.6875, 0.2308, 0.7048], ["O", 0.6867, 0.744, 0.6013], ["O", 0.6935, 0.2359, 0.9192], ["O", 0.7602, 0.8086, 0.6606], ["B", 0.3316, 0.0427, 0.8078], ["B", 0.1236, 0.4522, 0.6449], ["O", 0.0443, 0.1969, 0.6121], ["O", 0.101, 0.1379, 0.5517], ["O", 0.21, 0.7913, 0.53], ["O", 0.0274, 0.3246, 0.5628], ["B", 0.7874, 0.5529, 0.8869], ["B", 0.5356, 0.6527, 0.4535], ["O", 0.4377, 0.999, 0.8047], ["O", 0.7477, 0.0419, 0.7625], ["O", 0.6961, 0.542, 0.5916], ["B", 0.0591, 0.2191, 0.5747], ["O", 0.9412, 0.0033, 0.881], ["O", 0.2163, 0.0015, 0.5814], ["O", 0.9608, 0.4965, 0.541], ["O", 0.5741, 0.9995, 0.7304], ["B", 0.1959, 0.8428, 0.9083], ["O", 0.5018, 0.537, 0.8521], ["O", 0.8559, 0.8517, 0.9163], ["O", 0.6552, 0.2737, 0.4617], ["O", 0.8914, 0.2454, 0.6518], ["O", 0.8643, 0.6098, 0.4539], ["B", 0.9397, 0.7134, 0.7875], ["B", 0.9695, 0.6844, 0.6225], ["O", 0.6713, 0.5446, 0.8878], ["O", 0.4412, 0.7066, 0.6006], ["O", 0.0994, 0.8821, 0.7436], ["B", 0.338, 0.1415, 0.9538], ["O", 0.0382, 0.9485, 0.5545], ["O", 0.0651, 0.6858, 0.601], ["O", 0.3841, 0.6941, 0.5364], ["O", 0.7642, 0.5663, 0.6544], ["B", 0.4927, 0.8601, 0.4758], ["O", 0.7733, 0.2186, 0.7303], ["O", 0.2052, 0.3337, 0.951], ["B", 0.7739, 0.7654, 0.6253], ["B", 0.8505, 0.8985, 0.4781], ["O", 0.739, 0.8931, 0.7184], ["O", 0.9773, 0.6266, 0.7651], ["O", 0.3005, 0.8514, 0.6154], ["O", 0.0456, 0.519, 0.9358], ["O", 0.9919, 0.4031, 0.885], ["B", 0.2003, 0.0359, 0.4651], ["O", 0.9057, 0.3899, 0.4389], ["B", 0.9968, 0.2714, 0.6373], ["O", 0.6216, 0.6268, 0.4262], ["O", 0.3153, 0.5873, 0.8692], ["O", 0.812, 0.3241, 0.8737], ["O", 0.1138, 0.0988, 0.8761], ["B", 0.92, 0.3441, 0.8614], ["O", 0.3929, 0.0746, 0.518], ["B", 0.3124, 0.0534, 0.7398], ["B", 0.8612, 0.5941, 0.6732], ["O", 0.875, 0.9226, 0.515], ["O", 0.1377, 0.4983, 0.6103], ["O", 0.39, 0.2518, 0.9609], ["O", 0.6229, 0.1676, 0.9777], ["O", 0.2176, 0.7978, 0.6981], ["B", 0.2867, 0.7431, 0.7941], ["O", 0.5879, 0.0388, 0.8463], ["B", 0.219, 0.125, 0.8628], ["O", 0.3705, 0.3445, 0.6878], ["O", 0.5632, 0.8532, 0.8206], ["O", 0.7872, 0.3916, 0.6226], ["B", 0.27, 0.704, 0.5445], ["B", 0.3602, 0.783, 0.9449], ["O", 0.9603, 0.6152, 0.6538], ["O", 0.3635, 0.7166, 0.6595], ["B", 0.465, 0.6871, 0.5635], ["B", 0.851, 0.9345, 0.89], ["B", 0.1156, 0.645, 0.4675], ["B", 0.7906, 0.1491, 0.7608], ["B", 0.6534, 0.6479, 0.5832], ["O", 0.9626, 0.318, 0.8269], ["O", 0.558, 0.7667, 0.7615], ["O", 0.9838, 0.708, 0.9307], ["O", 0.0468, 0.851, 0.4956], ["O", 0.7481, 0.1404, 0.8631], ["B", 0.0412, 0.3704, 0.7427], ["O", 0.7508, 0.9411, 0.8704], ["O", 0.4036, 0.9387, 0.5671], ["B", 0.5207, 0.1006, 0.7237], ["B", 0.3311, 0.3034, 0.8544], ["O", 0.6627, 0.6249, 0.8261], ["B", 0.1505, 0.2306, 0.9545], ["O", 0.0519, 0.363, 0.6511], ["O", 0.0404, 0.2219, 0.9619], ["B", 0.796, 0.3097, 0.6498], ["O", 0.9191, 0.203, 0.4608], ["O", 0.4006, 0.0494, 0.9558], ["O", 0.7622, 0.0619, 0.9457], ["B", 0.6874, 0.9779, 0.7372], ["B", 0.6925, 0.1539, 0.9471], ["O", 0.2411, 0.6427, 0.7833], ["O", 0.5375, 0.7538, 0.4708], ["B", 0.0551, 0.004, 0.8865], ["O", 0.7041, 0.2888, 0.6722], ["B", 0.168, 0.833, 0.495], ["B", 0.305, 0.93, 0.5871], ["B", 0.398, 0.5065, 0.8648], ["O", 0.1876, 0.7378, 0.4656], ["B", 0.0428, 0.626, 0.9497], ["B", 0.204, 0.463, 0.7099], ["O", 0.0047, 0.3513, 0.4965], ["B", 0.2794, 0.5436, 0.7689], ["O", 0.9194, 0.8322, 0.9793], ["O", 0.4008, 0.7738, 0.7218], ["O", 0.1839, 0.4967, 0.6743], ["O", 0.8704, 0.9674, 0.449], ["B", 0.7483, 0.5004, 0.6226], ["B", 0.504, 0.7881, 0.7949], ["B", 0.9884, 0.907, 0.523], ["O", 0.0115, 0.2804, 0.7645], ["O", 0.2794, 0.05, 0.842], ["O", 0.3834, 0.7009, 0.9191], ["O", 0.6335, 0.6343, 0.9833], ["O", 0.2833, 0.1241, 0.4646], ["O", 0.4518, 0.9226, 0.4466], ["B", 0.9989, 0.3884, 0.5328], ["O", 0.2235, 0.9382, 0.4824], ["O", 0.8825, 0.7523, 0.6118], ["B", 0.3986, 0.335, 0.7206], ["O", 0.3153, 0.4618, 0.7938], ["B", 0.3877, 0.1271, 0.4843], ["B", 0.5796, 0.1911, 0.4552], ["O", 0.2622, 0.8497, 0.941], ["O", 0.962, 0.451, 0.7337], ["O", 0.2147, 0.8341, 0.7954]]}, "definitions": "The barrier for holes is the channel's valence edge less the insulator's, and that for electrons is the insulator's conduction edge less the channel's. By our own rule, the glass's valence edge passes over one filled level for every 20 anions, which in oxides usually puts it 0.2 to 0.7 eV under the highest, and with nitrogen can put it further. Its conduction edge passes over up to as many empty levels that are spread over fewer than ten atoms.", "run_times": ["r²SCAN and HSE06 on the channel's crystal in our DFT code (8 atoms): 322 s on 16 vCPUs (Intel Xeon).", "melt, quench and vibrations of the glass with PET-MAD, 6 runs (130 atoms): 1,594 to 1,760 s each on 4 vCPUs (Intel Xeon).", "r²SCAN relaxation of the glass in our DFT code, 6 runs (130 atoms): 505 to 1,236 s each on 16 vCPUs (AMD EPYC, Intel Xeon).", "levels of the glass in our DFT code, once with HSE06 and twice with dielectric-dependent PBE0, 6 runs (130 atoms): 222 to 370 s each on 16 vCPUs (AMD EPYC, Intel Xeon).", "melt and quench of the insulator on the channel with PET-MAD, 10 runs (280 atoms): 725 to 1,945 s each on 16 vCPUs (AMD EPYC, Intel Xeon).", "r²SCAN relaxation of the stack in our DFT code, 10 runs (280 atoms): 270 to 1,037 s each on 16 vCPUs (AMD EPYC, Intel Xeon)."]}